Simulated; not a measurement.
{"formula": "CsCuNpS3", "space_group": "Cmcm", "property": "magnetic ground state among collinear orders", "method": {"name": "r²SCAN+rVV10", "program": "dft", "known_error": "On compounds of Ce, Yb and the actinides in our tests, it told rightly whether a magnet has a net moment or is an antiferromagnet in 29 of 41, and gave moments to 30 of 43 that have no magnetic order."}, "notes": ["The moments are spins alone, and a site's is that within a sphere whose radius is about 0.4 of its atom's shortest bond.", "A label such as S1 counts that element's sites, in the structure's order.", "The values with spin–orbit coupling rest on a further run, with no atom moved and the spins started along c. All the others leave it out.", "A partly filled 5f shell has several states in r²SCAN, and a calculation can end in one that is up to 0.1 eV per atom above the lowest, with another gap and another ranking of the magnetic orders.", "The moments on neptunium are the spins alone, without the orbital moment, which opposes the spin and is usually as large or larger. The real moments on neptunium, and their order, may be quite different, or they may vanish.", "r²SCAN puts the filled 5f levels of neptunium too high and the empty ones too low, so the real gap may be much wider than r²SCAN's."], "caution": "Some of these results are doubtful; see the notes after them.", "structure": {"cell": {"a": 3.984, "b": 15.132, "c": 10.293}, "sites": [["Cs", "4c", 0, 0.2602, 0.25], ["Cu", "4c", 0, 0.5354, 0.25], ["Np", "4a", 0, 0, 0], ["S", "4c", 0, 0.9489, 0.25], ["S", "8f", 0, 0.3856, 0.5598]], "relaxed_in": "r²SCAN+rVV10", "starting_structure": "a measured one from the Crystallography Open Database"}, "values": {"magnetic_order": "ferromagnetic", "kind_of_order_is_decided_in_this_method": false, "net_moment_μB_per_formula_unit": 3.0, "magnetisation_T": 0.23, "site_moments_μB": {"Cu": -0.06, "Np": 2.96, "S1": -0.05, "S2": -0.05}, "with_spin_orbit": {"sizes_of_spin_moments_μB": {"Np": 2.81}, "net_spin_moment_μB_per_formula_unit": 2.88}, "without_it_on_the_same_k_points": {"sizes_of_spin_moments_μB": {"Np": 2.96}, "net_spin_moment_μB_per_formula_unit": 3.0}, "list_of_orders": [{"order": "spins opposed in none of the Np–Np pairs at 3.98 Å, half at 5.15 Å and none at 7.82 Å", "energy_meV_per_magnetic_atom": -181}, {"order": "spins opposed in none of the Np–Np pairs at 3.98 Å, half at 5.15 Å and all at 7.82 Å", "energy_meV_per_magnetic_atom": -181}, {"order": "spins opposed in all of the Np–Np pairs at 3.98 Å, none at 5.15 Å and half at 7.82 Å", "energy_meV_per_magnetic_atom": -170}, {"order": "spins opposed in all of the Np–Np pairs at 3.98 Å, half at 5.15 Å and half at 7.82 Å", "energy_meV_per_magnetic_atom": -168}, {"order": "spins opposed in all of the Np–Np pairs at 3.98 Å, all at 5.15 Å and half at 7.82 Å", "energy_meV_per_magnetic_atom": -166}, {"order": "parallel spins", "energy_meV_per_magnetic_atom": 0}]}, "ground_state": {"method": "r²SCAN+rVV10", "program": "dft", "energy_above_hull_meV_per_atom": 0}, "notes_on_the_results": {"notes": ["By their coarse meshes of k-points, the list's energies can be several meV off.", "The magnetic order is undecided, since the states that were compared may fill their orbitals differently. The values are for the one that ends lowest. The pairs that S bridges at over 140° are Np–S–Np at 5.15 Å (147°).", "This is the lowest state found from ten collinear starts. The list's distances and energies, per Np, are from rougher runs with fewer k-points, on the structure relaxed from parallel spins. With the two compared states relaxed and with the full k-points, the best other state lies 4.7 meV per Np higher. The list leaves out further states, from −9.0 up.", "The rougher runs and the final ones disagree by far more than their k-points explain, so they probably reached different fillings of the orbitals. So the differences from parallel spins in the list aren't couplings of the spins, and the order is in doubt."]}}